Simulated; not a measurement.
{"material": "amorphous Al₀.₅Hf₀.₅O₁.₀₇N₀.₄₆ on 4H-SiC", "family": "amorphous insulators on GaN and silicon carbide", "design": {"channel": "4H-SiC", "host": "Hf", "guest": "Al", "share": 0.5, "nitrogen": 0.3}, "what": "one periodic stack of amorphous Al₀.₅Hf₀.₅O₁.₀₇N₀.₄₆ and 4H-SiC(0001), with two interfaces", "formula": "Al21Hf21C120H24N23O51Si120", "method": "Quenched from the melt with the learned potential PET-MAD, and partly relaxed in r²SCAN with the channel's inner planes held. The barriers use this stack's line-up, HSE06 edges for the channel, and dielectric-dependent PBE0 edges for the vibrating glass. The channel is two mirrored halves, whose backs are capped with hydrogen and face each other across a gap.", "check_against_measurements": {"summary": "Barriers for holes were compared with 18 photoemission values from three groups, mostly of simple oxides on GaN. A change of insulator within one group's values was 0.63 eV off, against 1.03 eV for predicting no change, but among the metal oxides alone it was hardly better than predicting no change. Barriers for electrons failed the same check (1.6 eV off, no better than no change), and oxynitrides, the interface's own dipole and the other properties are unchecked.", "properties": {"barrier for holes": {"bar": "missed, with an error in a change of 0.63 eV, where 0.5 was allowed and predicting no change gives 1.03", "least_change_taken_as_resolved": "0.65 eV"}}, "failed": {"barrier for electrons": "an error in a change of 1.63 eV, against a bar of 0.50 and 1.60 for predicting no change"}}, "known_limit": "Against 12 measured cases on GaN and SiC, ten of this method's conduction edges were within about 0.8 eV, as often high as low. MgO's was about 3 eV too low, and that of an oxide of Al and Ti 1.5 eV too high. So a change in the barrier for electrons between insulators was no better than predicting none.", "caveats": ["By our own rule, a cell is partly crystallised if its cations' strongest Bragg peak is over half a perfect crystal's. Glassy ones have 0.15 to 0.4 of it, and some lie between.", "The hybrid's gaps of these glasses can miss those of real films by about 2 eV either way. Silica's is 9.9 eV against a measured 8.9 (Afanas'ev and Stesmans, 2000), and MgO's barriers on GaN are 2.3 eV for holes and 0.1 for electrons, against a measured 1.2 and 2.8 (Supardan and colleagues, 2019)."], "against_photoemission": "This very pair wasn't compared. In the check's Al₂Hf₂O₇ on 4H-SiC, the insulator's conduction edge over the channel's valence edge is 0.24 eV below one group's measured value, and the barrier for holes is 1.01 eV above one group's measured value. Nitrogen moves the valence edge, and this design may miss by another amount.", "quench_ps": 13.8, "partly_crystallised": false, "strongest_bragg_peak_of_the_cations": 0.431, "barriers_ev": {"electrons": 0.477, "holes": 1.166}, "r2scan_gap_at_one_k_point_ev": 2.963, "largest_force_left_ev_angstrom": 0.088, "structure_from_learned_potential": {"lattice_angstrom": [[9.228, 5.328, 0.0], [-9.228, 5.328, 0.0], [0.0, 0.0, 42.974]], "sites_fractional": [["Si", 0.0019, 0.4982, 0.6383], ["Si", 0.1677, 0.8331, 0.6391], ["Si", 0.0022, 0.9977, 0.6376], ["Si", 0.1677, 0.3313, 0.6376], ["Si", 0.333, 0.6626, 0.6388], ["Si", 0.3329, 0.162, 0.637], ["Si", 0.5002, 0.4963, 0.6377], ["Si", 0.6674, 0.8299, 0.6388], ["Si", 0.5012, 0.0007, 0.6387], ["Si", 0.666, 0.3317, 0.6367], ["Si", 0.8317, 0.666, 0.6365], ["Si", 0.8339, 0.1683, 0.6389], ["C", 0.1676, 0.6659, 0.6239], ["C", 0.3339, 0.9971, 0.6231], ["C", 0.1686, 0.166, 0.6231], ["C", 0.3343, 0.4981, 0.6234], ["C", 0.4997, 0.8322, 0.6248], ["C", 0.4998, 0.3304, 0.6228], ["C", 0.6652, 0.6638, 0.6225], ["C", 0.8337, 0.0005, 0.6237], ["C", 0.667, 0.1661, 0.6234], ["C", 0.8338, 0.4984, 0.6235], ["C", 0.0007, 0.8304, 0.6229], ["C", 0.0012, 0.3322, 0.6233], ["Si", 0.1669, 0.6667, 0.5796], ["Si", 0.3333, 0.9991, 0.5792], ["Si", 0.1668, 0.1667, 0.5791], ["Si", 0.3334, 0.4999, 0.5793], ["Si", 0.4997, 0.8332, 0.5799], ["Si", 0.5, 0.3329, 0.5789], ["Si", 0.6664, 0.6665, 0.579], ["Si", 0.8333, 0.0002, 0.5797], ["Si", 0.6667, 0.1663, 0.5792], ["Si", 0.8335, 0.4997, 0.5791], ["Si", 0.0001, 0.8327, 0.5791], ["Si", 0.0002, 0.3329, 0.5793], ["C", 0.1667, 0.5, 0.5646], ["C", 0.3333, 0.8333, 0.5646], ["C", 0.1667, 1.0, 0.5646], ["C", 0.3333, 0.3333, 0.5646], ["C", 0.5, 0.6667, 0.5646], ["C", 0.5, 0.1667, 0.5646], ["C", 0.6667, 0.5, 0.5646], ["C", 0.8333, 0.8333, 0.5646], ["C", 0.6667, 1.0, 0.5646], ["C", 0.8333, 0.3333, 0.5646], ["C", 0.0, 0.6667, 0.5646], ["C", 0.0, 0.1667, 0.5646], ["Si", 0.1667, 0.5, 0.5205], ["Si", 0.3333, 0.8333, 0.5205], ["Si", 0.1667, 1.0, 0.5205], ["Si", 0.3333, 0.3333, 0.5205], ["Si", 0.5, 0.6667, 0.5205], ["Si", 0.5, 0.1667, 0.5205], ["Si", 0.6667, 0.5, 0.5205], ["Si", 0.8333, 0.8333, 0.5205], ["Si", 0.6667, 1.0, 0.5205], ["Si", 0.8333, 0.3333, 0.5205], ["Si", 0.0, 0.6667, 0.5205], ["Si", 0.0, 0.1667, 0.5205], ["C", 0.1667, 0.6667, 0.5058], ["C", 0.3333, 0.0, 0.5058], ["C", 0.1667, 0.1667, 0.5058], ["C", 0.3333, 0.5, 0.5058], ["C", 0.5, 0.8333, 0.5058], ["C", 0.5, 0.3333, 0.5058], ["C", 0.6667, 0.6667, 0.5058], ["C", 0.8333, 0.0, 0.5058], ["C", 0.6667, 0.1667, 0.5058], ["C", 0.8333, 0.5, 0.5058], ["C", 0.0, 0.8333, 0.5058], ["C", 0.0, 0.3333, 0.5058], ["Si", 0.1667, 0.6667, 0.4619], ["Si", 0.3333, 0.0, 0.4619], ["Si", 0.1667, 0.1667, 0.4619], ["Si", 0.3333, 0.5, 0.4619], ["Si", 0.5, 0.8333, 0.4619], ["Si", 0.5, 0.3333, 0.4619], ["Si", 0.6667, 0.6667, 0.4619], ["Si", 0.8333, 0.0, 0.4619], ["Si", 0.6667, 0.1667, 0.4619], ["Si", 0.8333, 0.5, 0.4619], ["Si", 0.0, 0.8333, 0.4619], ["Si", 0.0, 0.3333, 0.4619], ["C", 1.0, 0.5, 0.4474], ["C", 0.1667, 0.8333, 0.4474], ["C", 0.0, 0.0, 0.4474], ["C", 0.1667, 0.3333, 0.4474], ["C", 0.3333, 0.6667, 0.4474], ["C", 0.3333, 0.1667, 0.4474], ["C", 0.5, 0.5, 0.4474], ["C", 0.6667, 0.8333, 0.4474], ["C", 0.5, 1.0, 0.4474], ["C", 0.6667, 0.3333, 0.4474], ["C", 0.8333, 0.6667, 0.4474], ["C", 0.8333, 0.1667, 0.4474], ["Si", 1.0, 0.5, 0.4033], ["Si", 0.1667, 0.8333, 0.4033], ["Si", 0.0, 0.0, 0.4033], ["Si", 0.1667, 0.3333, 0.4033], ["Si", 0.3333, 0.6667, 0.4033], ["Si", 0.3333, 0.1667, 0.4033], ["Si", 0.5, 0.5, 0.4033], ["Si", 0.6667, 0.8333, 0.4033], ["Si", 0.5, 1.0, 0.4033], ["Si", 0.6667, 0.3333, 0.4033], ["Si", 0.8333, 0.6667, 0.4033], ["Si", 0.8333, 0.1667, 0.4033], ["C", 0.1667, 0.6667, 0.3887], ["C", 0.3333, 0.0, 0.3887], ["C", 0.1667, 0.1667, 0.3887], ["C", 0.3333, 0.5, 0.3887], ["C", 0.5, 0.8333, 0.3887], ["C", 0.5, 0.3333, 0.3887], ["C", 0.6667, 0.6667, 0.3887], ["C", 0.8333, 0.0, 0.3887], ["C", 0.6667, 0.1667, 0.3887], ["C", 0.8333, 0.5, 0.3887], ["C", 0.0, 0.8333, 0.3887], ["C", 0.0, 0.3333, 0.3887], ["H", 0.1667, 0.6667, 0.3638], ["H", 0.3333, 0.0, 0.3638], ["H", 0.1667, 0.1667, 0.3638], ["H", 0.3333, 0.5, 0.3638], ["H", 0.5, 0.8333, 0.3638], ["H", 0.5, 0.3333, 0.3638], ["H", 0.6667, 0.6667, 0.3638], ["H", 0.8333, 0.0, 0.3638], ["H", 0.6667, 0.1667, 0.3638], ["H", 0.8333, 0.5, 0.3638], ["H", 0.0, 0.8333, 0.3638], ["H", 0.0, 0.3333, 0.3638], ["Si", 0.0011, 0.5036, 0.0002], ["Si", 0.1659, 0.8441, 0.0], ["Si", 0.003, 0.0089, 0.9987], ["Si", 0.1675, 0.3367, 0.001], ["Si", 0.3352, 0.6749, 0.9991], ["Si", 0.3332, 0.1725, 0.0004], ["Si", 0.5004, 0.5018, 0.0018], ["Si", 0.668, 0.8388, 0.9994], ["Si", 0.5006, 0.0007, 0.9989], ["Si", 0.6722, 0.3396, 0.9998], ["Si", 0.8311, 0.6683, 0.9993], ["Si", 0.8372, 0.1718, 0.9999], ["C", 0.1667, 0.6735, 0.0134], ["C", 0.3367, 0.006, 0.0141], ["C", 0.1677, 0.1706, 0.0156], ["C", 0.3338, 0.505, 0.0143], ["C", 0.5013, 0.8376, 0.0149], ["C", 0.503, 0.3358, 0.0144], ["C", 0.6661, 0.6702, 0.0146], ["C", 0.8359, 0.0052, 0.0139], ["C", 0.6681, 0.1691, 0.013], ["C", 0.836, 0.5042, 0.015], ["C", 0.9978, 0.8386, 0.0134], ["C", 0.0012, 0.3371, 0.0149], ["Si", 0.1666, 0.668, 0.0582], ["Si", 0.3342, 0.0009, 0.0585], ["Si", 0.1665, 0.167, 0.059], ["Si", 0.3335, 0.5012, 0.0586], ["Si", 0.5001, 0.8339, 0.0585], ["Si", 0.5006, 0.3336, 0.0587], ["Si", 0.6665, 0.6674, 0.0586], ["Si", 0.834, 0.001, 0.0583], ["Si", 0.6668, 0.1667, 0.0581], ["Si", 0.8339, 0.5008, 0.0587], ["Si", 0.9994, 0.8343, 0.0581], ["Si", 0.9999, 0.3336, 0.0588], ["C", 0.1667, 0.5, 0.0731], ["C", 0.3333, 0.8333, 0.0731], ["C", 0.1667, 1.0, 0.0731], ["C", 0.3333, 0.3333, 0.0731], ["C", 0.5, 0.6667, 0.0731], ["C", 0.5, 0.1667, 0.0731], ["C", 0.6667, 0.5, 0.0731], ["C", 0.8333, 0.8333, 0.0731], ["C", 0.6667, 1.0, 0.0731], ["C", 0.8333, 0.3333, 0.0731], ["C", 0.0, 0.6667, 0.0731], ["C", 0.0, 0.1667, 0.0731], ["Si", 0.1667, 0.5, 0.1172], ["Si", 0.3333, 0.8333, 0.1172], ["Si", 0.1667, 1.0, 0.1172], ["Si", 0.3333, 0.3333, 0.1172], ["Si", 0.5, 0.6667, 0.1172], ["Si", 0.5, 0.1667, 0.1172], ["Si", 0.6667, 0.5, 0.1172], ["Si", 0.8333, 0.8333, 0.1172], ["Si", 0.6667, 1.0, 0.1172], ["Si", 0.8333, 0.3333, 0.1172], ["Si", 0.0, 0.6667, 0.1172], ["Si", 0.0, 0.1667, 0.1172], ["C", 0.1667, 0.6667, 0.1319], ["C", 0.3333, 0.0, 0.1319], ["C", 0.1667, 0.1667, 0.1319], ["C", 0.3333, 0.5, 0.1319], ["C", 0.5, 0.8333, 0.1319], ["C", 0.5, 0.3333, 0.1319], ["C", 0.6667, 0.6667, 0.1319], ["C", 0.8333, 0.0, 0.1319], ["C", 0.6667, 0.1667, 0.1319], ["C", 0.8333, 0.5, 0.1319], ["C", 0.0, 0.8333, 0.1319], ["C", 0.0, 0.3333, 0.1319], ["Si", 0.1667, 0.6667, 0.1758], ["Si", 0.3333, 0.0, 0.1758], ["Si", 0.1667, 0.1667, 0.1758], ["Si", 0.3333, 0.5, 0.1758], ["Si", 0.5, 0.8333, 0.1758], ["Si", 0.5, 0.3333, 0.1758], ["Si", 0.6667, 0.6667, 0.1758], ["Si", 0.8333, 0.0, 0.1758], ["Si", 0.6667, 0.1667, 0.1758], ["Si", 0.8333, 0.5, 0.1758], ["Si", 0.0, 0.8333, 0.1758], ["Si", 0.0, 0.3333, 0.1758], ["C", 1.0, 0.5, 0.1903], ["C", 0.1667, 0.8333, 0.1903], ["C", 0.0, 0.0, 0.1903], ["C", 0.1667, 0.3333, 0.1903], ["C", 0.3333, 0.6667, 0.1903], ["C", 0.3333, 0.1667, 0.1903], ["C", 0.5, 0.5, 0.1903], ["C", 0.6667, 0.8333, 0.1903], ["C", 0.5, 1.0, 0.1903], ["C", 0.6667, 0.3333, 0.1903], ["C", 0.8333, 0.6667, 0.1903], ["C", 0.8333, 0.1667, 0.1903], ["Si", 1.0, 0.5, 0.2344], ["Si", 0.1667, 0.8333, 0.2344], ["Si", 0.0, 0.0, 0.2344], ["Si", 0.1667, 0.3333, 0.2344], ["Si", 0.3333, 0.6667, 0.2344], ["Si", 0.3333, 0.1667, 0.2344], ["Si", 0.5, 0.5, 0.2344], ["Si", 0.6667, 0.8333, 0.2344], ["Si", 0.5, 1.0, 0.2344], ["Si", 0.6667, 0.3333, 0.2344], ["Si", 0.8333, 0.6667, 0.2344], ["Si", 0.8333, 0.1667, 0.2344], ["C", 0.1667, 0.6667, 0.249], ["C", 0.3333, 0.0, 0.249], ["C", 0.1667, 0.1667, 0.249], ["C", 0.3333, 0.5, 0.249], ["C", 0.5, 0.8333, 0.249], ["C", 0.5, 0.3333, 0.249], ["C", 0.6667, 0.6667, 0.249], ["C", 0.8333, 0.0, 0.249], ["C", 0.6667, 0.1667, 0.249], ["C", 0.8333, 0.5, 0.249], ["C", 0.0, 0.8333, 0.249], ["C", 0.0, 0.3333, 0.249], ["H", 0.1667, 0.6667, 0.2739], ["H", 0.3333, 0.0, 0.2739], ["H", 0.1667, 0.1667, 0.2739], ["H", 0.3333, 0.5, 0.2739], ["H", 0.5, 0.8333, 0.2739], ["H", 0.5, 0.3333, 0.2739], ["H", 0.6667, 0.6667, 0.2739], ["H", 0.8333, 0.0, 0.2739], ["H", 0.6667, 0.1667, 0.2739], ["H", 0.8333, 0.5, 0.2739], ["H", 0.0, 0.8333, 0.2739], ["H", 0.0, 0.3333, 0.2739], ["Al", 0.6506, 0.6545, 0.6985], ["Hf", 0.1839, 0.678, 0.7076], ["Hf", 0.3274, 0.204, 0.8358], ["O", 0.156, 0.4778, 0.7246], ["Al", 0.1718, 0.0291, 0.9343], ["O", 0.4397, 0.3597, 0.7994], ["Hf", 0.5458, 0.0895, 0.8209], ["Al", 0.3806, 0.7652, 0.8701], ["Al", 0.3424, 0.9974, 0.7031], ["Hf", 0.506, 0.8306, 0.7471], ["O", 0.0209, 0.0358, 0.9603], ["O", 0.3863, 0.3354, 0.7305], ["O", 0.1664, 0.3369, 0.6766], ["O", 0.3212, 0.6449, 0.6772], ["O", 0.3411, 0.0313, 0.9165], ["N", 0.0145, 0.3442, 0.9098], ["Hf", 0.0522, 0.0323, 0.7591], ["O", 0.0275, 0.9079, 0.9057], ["O", 0.9693, 0.3956, 0.8414], ["O", 0.4951, 0.9889, 0.9598], ["O", 0.8469, 0.1819, 0.9601], ["O", 0.5147, 0.658, 0.7258], ["O", 0.3468, 0.1589, 0.6754], ["N", 0.8567, 0.5488, 0.7942], ["Hf", 0.7806, 0.6375, 0.8331], ["O", 0.3236, 0.0577, 0.7985], ["Al", 0.3593, 0.7628, 0.8066], ["N", 0.6108, 0.2356, 0.7847], ["Hf", 0.8471, 0.2294, 0.8745], ["O", 0.2304, 0.4199, 0.8263], ["O", 0.4646, 0.7308, 0.8356], ["O", 0.8685, 0.0484, 0.7845], ["O", 0.4952, 0.4867, 0.9627], ["Hf", 0.3395, 0.4802, 0.7097], ["Al", 0.0412, 0.8745, 0.7034], ["O", 0.177, 0.8796, 0.962], ["Al", 0.6935, 0.5093, 0.9366], ["O", 0.1389, 0.0212, 0.8494], ["Hf", 0.8428, 0.9904, 0.6982], ["N", 0.6488, 0.6219, 0.9082], ["O", 0.9981, 0.6818, 0.7265], ["Al", 0.0178, 0.1904, 0.9357], ["N", 0.4727, 0.1707, 0.8565], ["Al", 0.9996, 0.5582, 0.823], ["N", 0.7275, 0.0911, 0.8387], ["N", 0.6642, 0.8474, 0.9601], ["O", 0.6588, 0.3302, 0.6774], ["Al", 0.7904, 0.3725, 0.7754], ["O", 0.7, 0.5522, 0.7287], ["O", 0.514, 0.3413, 0.9148], ["Al", 0.8371, 0.3491, 0.936], ["Al", 0.5041, 0.1742, 0.8992], ["Al", 0.6613, 0.1601, 0.7026], ["N", 0.5365, 0.8209, 0.8989], ["Al", 0.9767, 0.9973, 0.8748], ["O", 0.0147, 0.8643, 0.7884], ["Hf", 0.0335, 0.263, 0.8124], ["O", 0.1769, 0.194, 0.9148], ["N", 0.3477, 0.8501, 0.7294], ["N", 0.8107, 0.8543, 0.853], ["N", 0.9947, 0.6983, 0.8501], ["N", 0.3346, 0.685, 0.9593], ["Al", 0.8402, 0.1588, 0.7552], ["O", 0.5074, 0.023, 0.6774], ["Al", 0.652, 0.749, 0.8782], ["Hf", 0.8268, 0.694, 0.7633], ["O", 0.152, 0.1884, 0.7912], ["Hf", 0.9916, 0.7051, 0.8985], ["O", 0.4996, 0.1715, 0.7217], ["Hf", 0.1974, 0.3827, 0.8765], ["O", 0.2446, 0.5848, 0.8765], ["O", 0.1932, 0.0129, 0.7303], ["N", 0.6733, 0.8184, 0.678], ["Hf", 0.515, 0.6699, 0.9362], ["O", 0.8141, 0.6531, 0.9621], ["N", 0.6796, 0.6979, 0.7937], ["O", 0.3194, 0.1816, 0.9622], ["O", 0.3786, 0.644, 0.7783], ["O", 0.8448, 0.5059, 0.9156], ["N", 0.9984, 0.4919, 0.6786], ["Hf", 0.7104, 0.9134, 0.8152], ["O", 0.919, 0.3117, 0.7809], ["Hf", 0.1713, 0.5507, 0.9288], ["N", 0.1776, 0.8433, 0.6793], ["Hf", 0.1524, 0.8685, 0.8234], ["O", 0.6923, 0.3547, 0.9615], ["Al", 0.4805, 0.3101, 0.6968], ["O", 0.7067, 0.4641, 0.8585], ["N", 0.6899, 0.1922, 0.9079], ["Hf", 0.4318, 0.2161, 0.7658], ["O", 0.1662, 0.6872, 0.8047], ["O", 0.6855, 0.0369, 0.7318], ["N", 0.0075, 0.991, 0.6764], ["O", 0.8678, 0.0575, 0.9054], ["O", 0.0221, 0.1826, 0.857], ["Al", 0.3172, 0.8743, 0.9388], ["Al", 0.5606, 0.4591, 0.8796], ["O", 0.3683, 0.3555, 0.8676], ["Hf", 0.8419, 0.5056, 0.7034], ["N", 0.5341, 0.9202, 0.791], ["Al", 0.3411, 0.3316, 0.9376], ["O", 0.7992, 0.3289, 0.7317], ["O", 0.9835, 0.1802, 0.7302], ["N", 0.1831, 0.7344, 0.9112], ["N", 0.8855, 0.8686, 0.732], ["O", 0.5728, 0.5937, 0.8506], ["N", 0.8323, 0.1779, 0.6795], ["N", 0.5001, 0.483, 0.678], ["O", 0.1655, 0.3321, 0.9627], ["Al", 0.0146, 0.3302, 0.6988], ["O", 0.3457, 0.8757, 0.8419], ["Hf", 0.4579, 0.556, 0.8085], ["Hf", 0.674, 0.0001, 0.929], ["O", 0.9983, 0.4863, 0.9616], ["O", 0.3275, 0.4774, 0.9173], ["O", 0.8181, 0.6547, 0.6755]]}, "structure_after_r2scan": {"lattice_angstrom": [[9.228, 5.328, 0.0], [-9.228, 5.328, 0.0], [0.0, 0.0, 42.974]], "sites_fractional": [["Si", 0.0011, 0.4971, 0.6383], ["Si", 0.1677, 0.8321, 0.6389], ["Si", 0.0022, 0.996, 0.6378], ["Si", 0.1665, 0.33, 0.6375], ["Si", 0.332, 0.6615, 0.6386], ["Si", 0.3324, 0.1608, 0.6368], ["Si", 0.4984, 0.4943, 0.6376], ["Si", 0.6658, 0.8277, 0.6389], ["Si", 0.5008, 0.9998, 0.6384], ["Si", 0.6646, 0.3303, 0.6365], ["Si", 0.8304, 0.6644, 0.6362], ["Si", 0.8329, 0.1673, 0.6389], ["C", 0.167, 0.6648, 0.6239], ["C", 0.3336, 0.9964, 0.6229], ["C", 0.168, 0.1649, 0.6232], ["C", 0.3331, 0.4969, 0.6233], ["C", 0.499, 0.8312, 0.6247], ["C", 0.4988, 0.3291, 0.6227], ["C", 0.6639, 0.6623, 0.6225], ["C", 0.8332, 0.9991, 0.624], ["C", 0.6665, 0.1652, 0.6233], ["C", 0.8328, 0.4971, 0.6234], ["C", 0.9999, 0.8288, 0.6229], ["C", 0.0003, 0.331, 0.6233], ["Si", 0.1667, 0.6665, 0.5796], ["Si", 0.3332, 0.9989, 0.5792], ["Si", 0.1668, 0.1665, 0.5792], ["Si", 0.3333, 0.4996, 0.5793], ["Si", 0.4996, 0.833, 0.5799], ["Si", 0.4998, 0.3326, 0.5788], ["Si", 0.666, 0.6661, 0.579], ["Si", 0.8332, 0.0001, 0.5798], ["Si", 0.6666, 0.1662, 0.5792], ["Si", 0.8333, 0.4994, 0.5791], ["Si", 0.0, 0.8324, 0.5792], ["Si", 0.0, 0.3327, 0.5793], ["C", 0.1667, 0.5, 0.5646], ["C", 0.3333, 0.8333, 0.5646], ["C", 0.1667, 1.0, 0.5646], ["C", 0.3333, 0.3333, 0.5646], ["C", 0.5, 0.6667, 0.5646], ["C", 0.5, 0.1667, 0.5646], ["C", 0.6667, 0.5, 0.5646], ["C", 0.8333, 0.8333, 0.5646], ["C", 0.6667, 1.0, 0.5646], ["C", 0.8333, 0.3333, 0.5646], ["C", 0.0, 0.6667, 0.5646], ["C", 0.0, 0.1667, 0.5646], ["Si", 0.1667, 0.5, 0.5205], ["Si", 0.3333, 0.8333, 0.5205], ["Si", 0.1667, 1.0, 0.5205], ["Si", 0.3333, 0.3333, 0.5205], ["Si", 0.5, 0.6667, 0.5205], ["Si", 0.5, 0.1667, 0.5205], ["Si", 0.6667, 0.5, 0.5205], ["Si", 0.8333, 0.8333, 0.5205], ["Si", 0.6667, 1.0, 0.5205], ["Si", 0.8333, 0.3333, 0.5205], ["Si", 0.0, 0.6667, 0.5205], ["Si", 0.0, 0.1667, 0.5205], ["C", 0.1667, 0.6667, 0.5058], ["C", 0.3333, 0.0, 0.5058], ["C", 0.1667, 0.1667, 0.5058], ["C", 0.3333, 0.5, 0.5058], ["C", 0.5, 0.8333, 0.5058], ["C", 0.5, 0.3333, 0.5058], ["C", 0.6667, 0.6667, 0.5058], ["C", 0.8333, 0.0, 0.5058], ["C", 0.6667, 0.1667, 0.5058], ["C", 0.8333, 0.5, 0.5058], ["C", 0.0, 0.8333, 0.5058], ["C", 0.0, 0.3333, 0.5058], ["Si", 0.1667, 0.6667, 0.4619], ["Si", 0.3333, 0.0, 0.4619], ["Si", 0.1667, 0.1667, 0.4619], ["Si", 0.3333, 0.5, 0.4619], ["Si", 0.5, 0.8333, 0.4619], ["Si", 0.5, 0.3333, 0.4619], ["Si", 0.6667, 0.6667, 0.4619], ["Si", 0.8333, 0.0, 0.4619], ["Si", 0.6667, 0.1667, 0.4619], ["Si", 0.8333, 0.5, 0.4619], ["Si", 0.0, 0.8333, 0.4619], ["Si", 0.0, 0.3333, 0.4619], ["C", 1.0, 0.5, 0.4474], ["C", 0.1667, 0.8333, 0.4474], ["C", 0.0, 0.0, 0.4474], ["C", 0.1667, 0.3333, 0.4474], ["C", 0.3333, 0.6667, 0.4474], ["C", 0.3333, 0.1667, 0.4474], ["C", 0.5, 0.5, 0.4474], ["C", 0.6667, 0.8333, 0.4474], ["C", 0.5, 1.0, 0.4474], ["C", 0.6667, 0.3333, 0.4474], ["C", 0.8333, 0.6667, 0.4474], ["C", 0.8333, 0.1667, 0.4474], ["Si", 1.0, 0.5, 0.4033], ["Si", 0.1667, 0.8333, 0.4033], ["Si", 0.0, 0.0, 0.4033], ["Si", 0.1667, 0.3333, 0.4033], ["Si", 0.3333, 0.6667, 0.4033], ["Si", 0.3333, 0.1667, 0.4033], ["Si", 0.5, 0.5, 0.4033], ["Si", 0.6667, 0.8333, 0.4033], ["Si", 0.5, 1.0, 0.4033], ["Si", 0.6667, 0.3333, 0.4033], ["Si", 0.8333, 0.6667, 0.4033], ["Si", 0.8333, 0.1667, 0.4033], ["C", 0.1667, 0.6667, 0.3887], ["C", 0.3333, 0.0, 0.3887], ["C", 0.1667, 0.1667, 0.3887], ["C", 0.3333, 0.5, 0.3887], ["C", 0.5, 0.8333, 0.3887], ["C", 0.5, 0.3333, 0.3887], ["C", 0.6667, 0.6667, 0.3887], ["C", 0.8333, 0.0, 0.3887], ["C", 0.6667, 0.1667, 0.3887], ["C", 0.8333, 0.5, 0.3887], ["C", 0.0, 0.8333, 0.3887], ["C", 0.0, 0.3333, 0.3887], ["H", 0.1667, 0.6667, 0.3638], ["H", 0.3333, 0.0, 0.3638], ["H", 0.1667, 0.1667, 0.3638], ["H", 0.3333, 0.5, 0.3638], ["H", 0.5, 0.8333, 0.3638], ["H", 0.5, 0.3333, 0.3638], ["H", 0.6667, 0.6667, 0.3638], ["H", 0.8333, 0.0, 0.3638], ["H", 0.6667, 0.1667, 0.3638], ["H", 0.8333, 0.5, 0.3638], ["H", 0.0, 0.8333, 0.3638], ["H", 0.0, 0.3333, 0.3638], ["Si", 0.9996, 0.5011, 0.0002], ["Si", 0.1644, 0.8415, 0.0001], ["Si", 0.0016, 0.0066, 0.9988], ["Si", 0.1661, 0.3344, 0.001], ["Si", 0.3337, 0.6731, 0.9989], ["Si", 0.3316, 0.17, 0.0005], ["Si", 0.4991, 0.4992, 0.0018], ["Si", 0.6663, 0.8367, 0.9995], ["Si", 0.499, 0.9988, 0.9989], ["Si", 0.6711, 0.3375, 0.9997], ["Si", 0.8297, 0.666, 0.9991], ["Si", 0.8356, 0.1693, 1.0], ["C", 0.1652, 0.6715, 0.0134], ["C", 0.335, 0.0039, 0.0142], ["C", 0.1666, 0.1688, 0.0156], ["C", 0.3328, 0.5031, 0.0142], ["C", 0.4999, 0.8359, 0.015], ["C", 0.5019, 0.3337, 0.0144], ["C", 0.665, 0.6681, 0.0146], ["C", 0.8348, 0.0032, 0.0139], ["C", 0.6668, 0.1675, 0.013], ["C", 0.8349, 0.5024, 0.015], ["C", 0.9964, 0.8363, 0.0134], ["C", 0.9999, 0.335, 0.015], ["Si", 0.1663, 0.6676, 0.0581], ["Si", 0.334, 0.0006, 0.0584], ["Si", 0.1663, 0.1666, 0.0589], ["Si", 0.3333, 0.5009, 0.0584], ["Si", 0.4997, 0.8335, 0.0584], ["Si", 0.5005, 0.3331, 0.0586], ["Si", 0.6663, 0.667, 0.0584], ["Si", 0.8338, 0.0006, 0.0582], ["Si", 0.6665, 0.1664, 0.058], ["Si", 0.8338, 0.5005, 0.0585], ["Si", 0.999, 0.8338, 0.058], ["Si", 0.9997, 0.3332, 0.0587], ["C", 0.1667, 0.5, 0.0731], ["C", 0.3333, 0.8333, 0.0731], ["C", 0.1667, 1.0, 0.0731], ["C", 0.3333, 0.3333, 0.0731], ["C", 0.5, 0.6667, 0.0731], ["C", 0.5, 0.1667, 0.0731], ["C", 0.6667, 0.5, 0.0731], ["C", 0.8333, 0.8333, 0.0731], ["C", 0.6667, 1.0, 0.0731], ["C", 0.8333, 0.3333, 0.0731], ["C", 0.0, 0.6667, 0.0731], ["C", 0.0, 0.1667, 0.0731], ["Si", 0.1667, 0.5, 0.1172], ["Si", 0.3333, 0.8333, 0.1172], ["Si", 0.1667, 1.0, 0.1172], ["Si", 0.3333, 0.3333, 0.1172], ["Si", 0.5, 0.6667, 0.1172], ["Si", 0.5, 0.1667, 0.1172], ["Si", 0.6667, 0.5, 0.1172], ["Si", 0.8333, 0.8333, 0.1172], ["Si", 0.6667, 1.0, 0.1172], ["Si", 0.8333, 0.3333, 0.1172], ["Si", 0.0, 0.6667, 0.1172], ["Si", 0.0, 0.1667, 0.1172], ["C", 0.1667, 0.6667, 0.1319], ["C", 0.3333, 0.0, 0.1319], ["C", 0.1667, 0.1667, 0.1319], ["C", 0.3333, 0.5, 0.1319], ["C", 0.5, 0.8333, 0.1319], ["C", 0.5, 0.3333, 0.1319], ["C", 0.6667, 0.6667, 0.1319], ["C", 0.8333, 0.0, 0.1319], ["C", 0.6667, 0.1667, 0.1319], ["C", 0.8333, 0.5, 0.1319], ["C", 0.0, 0.8333, 0.1319], ["C", 0.0, 0.3333, 0.1319], ["Si", 0.1667, 0.6667, 0.1758], ["Si", 0.3333, 0.0, 0.1758], ["Si", 0.1667, 0.1667, 0.1758], ["Si", 0.3333, 0.5, 0.1758], ["Si", 0.5, 0.8333, 0.1758], ["Si", 0.5, 0.3333, 0.1758], ["Si", 0.6667, 0.6667, 0.1758], ["Si", 0.8333, 0.0, 0.1758], ["Si", 0.6667, 0.1667, 0.1758], ["Si", 0.8333, 0.5, 0.1758], ["Si", 0.0, 0.8333, 0.1758], ["Si", 0.0, 0.3333, 0.1758], ["C", 1.0, 0.5, 0.1903], ["C", 0.1667, 0.8333, 0.1903], ["C", 0.0, 0.0, 0.1903], ["C", 0.1667, 0.3333, 0.1903], ["C", 0.3333, 0.6667, 0.1903], ["C", 0.3333, 0.1667, 0.1903], ["C", 0.5, 0.5, 0.1903], ["C", 0.6667, 0.8333, 0.1903], ["C", 0.5, 1.0, 0.1903], ["C", 0.6667, 0.3333, 0.1903], ["C", 0.8333, 0.6667, 0.1903], ["C", 0.8333, 0.1667, 0.1903], ["Si", 1.0, 0.5, 0.2344], ["Si", 0.1667, 0.8333, 0.2344], ["Si", 0.0, 0.0, 0.2344], ["Si", 0.1667, 0.3333, 0.2344], ["Si", 0.3333, 0.6667, 0.2344], ["Si", 0.3333, 0.1667, 0.2344], ["Si", 0.5, 0.5, 0.2344], ["Si", 0.6667, 0.8333, 0.2344], ["Si", 0.5, 1.0, 0.2344], ["Si", 0.6667, 0.3333, 0.2344], ["Si", 0.8333, 0.6667, 0.2344], ["Si", 0.8333, 0.1667, 0.2344], ["C", 0.1667, 0.6667, 0.249], ["C", 0.3333, 0.0, 0.249], ["C", 0.1667, 0.1667, 0.249], ["C", 0.3333, 0.5, 0.249], ["C", 0.5, 0.8333, 0.249], ["C", 0.5, 0.3333, 0.249], ["C", 0.6667, 0.6667, 0.249], ["C", 0.8333, 0.0, 0.249], ["C", 0.6667, 0.1667, 0.249], ["C", 0.8333, 0.5, 0.249], ["C", 0.0, 0.8333, 0.249], ["C", 0.0, 0.3333, 0.249], ["H", 0.1667, 0.6667, 0.2739], ["H", 0.3333, 0.0, 0.2739], ["H", 0.1667, 0.1667, 0.2739], ["H", 0.3333, 0.5, 0.2739], ["H", 0.5, 0.8333, 0.2739], ["H", 0.5, 0.3333, 0.2739], ["H", 0.6667, 0.6667, 0.2739], ["H", 0.8333, 0.0, 0.2739], ["H", 0.6667, 0.1667, 0.2739], ["H", 0.8333, 0.5, 0.2739], ["H", 0.0, 0.8333, 0.2739], ["H", 0.0, 0.3333, 0.2739], ["Al", 0.6472, 0.6504, 0.6983], ["Hf", 0.1838, 0.676, 0.7076], ["Hf", 0.3241, 0.1999, 0.8357], ["O", 0.1544, 0.4756, 0.7246], ["Al", 0.1703, 0.0253, 0.9344], ["O", 0.4366, 0.3541, 0.7991], ["Hf", 0.5439, 0.0845, 0.8208], ["Al", 0.3757, 0.7591, 0.8703], ["Al", 0.3429, 0.9968, 0.7024], ["Hf", 0.5045, 0.8274, 0.7472], ["O", 0.0188, 0.0321, 0.9604], ["O", 0.3839, 0.3314, 0.7305], ["O", 0.1634, 0.3338, 0.6764], ["O", 0.3195, 0.6427, 0.677], ["O", 0.3386, 0.0263, 0.9167], ["N", 0.0108, 0.3381, 0.9101], ["Hf", 0.0514, 0.0275, 0.759], ["O", 0.0264, 0.905, 0.9056], ["O", 0.9684, 0.3915, 0.8412], ["O", 0.4933, 0.9862, 0.9599], ["O", 0.8448, 0.177, 0.9602], ["O", 0.5108, 0.6538, 0.7258], ["O", 0.3464, 0.1565, 0.6752], ["N", 0.8543, 0.5443, 0.7938], ["Hf", 0.7778, 0.6296, 0.8329], ["O", 0.3209, 0.0529, 0.7987], ["Al", 0.3566, 0.7569, 0.8069], ["N", 0.6061, 0.2291, 0.7842], ["Hf", 0.8432, 0.2255, 0.874], ["O", 0.227, 0.4114, 0.8265], ["O", 0.4572, 0.7209, 0.8361], ["O", 0.8666, 0.0412, 0.7848], ["O", 0.493, 0.4834, 0.9627], ["Hf", 0.3367, 0.4755, 0.7097], ["Al", 0.0421, 0.871, 0.7035], ["O", 0.1749, 0.8755, 0.9621], ["Al", 0.6933, 0.5051, 0.9364], ["O", 0.135, 0.0154, 0.8493], ["Hf", 0.8424, 0.9873, 0.6979], ["N", 0.6449, 0.6152, 0.908], ["O", 0.9971, 0.681, 0.7256], ["Al", 0.0157, 0.1855, 0.9359], ["N", 0.4696, 0.166, 0.8563], ["Al", 0.9978, 0.5536, 0.8226], ["N", 0.7255, 0.0868, 0.8385], ["N", 0.661, 0.8432, 0.96], ["O", 0.6571, 0.3281, 0.677], ["Al", 0.7867, 0.3671, 0.7747], ["O", 0.6976, 0.5502, 0.7282], ["O", 0.5107, 0.336, 0.9149], ["Al", 0.8367, 0.3449, 0.9358], ["Al", 0.5007, 0.169, 0.8992], ["Al", 0.6606, 0.1579, 0.7027], ["N", 0.534, 0.8148, 0.899], ["Al", 0.973, 0.992, 0.8747], ["O", 0.0128, 0.8592, 0.788], ["Hf", 0.0292, 0.2556, 0.8124], ["O", 0.1755, 0.1901, 0.915], ["N", 0.3483, 0.8485, 0.7292], ["N", 0.808, 0.8483, 0.8532], ["N", 0.9916, 0.693, 0.85], ["N", 0.332, 0.6841, 0.959], ["Al", 0.8382, 0.15, 0.7557], ["O", 0.5079, 0.0218, 0.6771], ["Al", 0.6483, 0.7419, 0.8779], ["Hf", 0.8236, 0.69, 0.7631], ["O", 0.1493, 0.1827, 0.7913], ["Hf", 0.9898, 0.7023, 0.8983], ["O", 0.4993, 0.1693, 0.7213], ["Hf", 0.194, 0.3772, 0.8766], ["O", 0.2401, 0.5786, 0.8771], ["O", 0.1943, 0.0101, 0.7304], ["N", 0.6713, 0.8156, 0.6782], ["Hf", 0.5136, 0.6659, 0.9363], ["O", 0.8122, 0.6491, 0.962], ["N", 0.6771, 0.6946, 0.7937], ["O", 0.3174, 0.1781, 0.9623], ["O", 0.3755, 0.6385, 0.7784], ["O", 0.8448, 0.5021, 0.9154], ["N", 0.9975, 0.49, 0.6785], ["Hf", 0.7071, 0.9052, 0.8152], ["O", 0.9113, 0.3024, 0.7812], ["Hf", 0.1685, 0.5462, 0.9287], ["N", 0.1784, 0.8418, 0.6792], ["Hf", 0.1501, 0.8643, 0.8233], ["O", 0.6916, 0.3521, 0.9613], ["Al", 0.4792, 0.3073, 0.6968], ["O", 0.703, 0.4568, 0.8584], ["N", 0.6868, 0.1872, 0.9081], ["Hf", 0.4272, 0.2092, 0.7657], ["O", 0.1641, 0.6825, 0.8047], ["O", 0.6835, 0.0333, 0.7323], ["N", 0.0076, 0.9877, 0.6767], ["O", 0.8654, 0.0523, 0.9056], ["O", 0.0178, 0.1763, 0.857], ["Al", 0.3148, 0.8686, 0.939], ["Al", 0.5569, 0.4526, 0.8796], ["O", 0.3652, 0.3493, 0.8679], ["Hf", 0.8399, 0.5036, 0.7028], ["N", 0.5319, 0.914, 0.7916], ["Al", 0.3405, 0.3278, 0.9375], ["O", 0.7965, 0.3281, 0.7312], ["O", 0.9815, 0.177, 0.7304], ["N", 0.1806, 0.7312, 0.9108], ["N", 0.8842, 0.8663, 0.732], ["O", 0.5703, 0.5872, 0.8504], ["N", 0.8311, 0.1762, 0.6796], ["N", 0.4969, 0.4794, 0.6779], ["O", 0.1633, 0.3287, 0.9627], ["Al", 0.0126, 0.3283, 0.6988], ["O", 0.3424, 0.8703, 0.8421], ["Hf", 0.4525, 0.5493, 0.8086], ["Hf", 0.6731, 0.9967, 0.9288], ["O", 0.9962, 0.4829, 0.9617], ["O", 0.3248, 0.4733, 0.9175], ["O", 0.8146, 0.6513, 0.6751]]}, "definitions": "The barrier for holes is the channel's valence edge less the insulator's, and that for electrons is the insulator's conduction edge less the channel's. By our own rule, the glass's valence edge passes over one filled level for every 20 anions, which in oxides usually puts it 0.2 to 0.7 eV under the highest, and with nitrogen can put it further. Its conduction edge passes over up to as many empty levels that are spread over fewer than ten atoms.", "run_times": ["r²SCAN and HSE06 on the channel's crystal (8 atoms): 8 s on 16 vCPUs (Intel Xeon).", "melt, quench and vibrations of the glass with PET-MAD, 6 runs (111 atoms): 2,237 to 5,123 s each on 4 vCPUs (AMD EPYC).", "r²SCAN relaxation of the glass in the DFT code, 6 runs (111 atoms): 168 to 415 s each on 16 vCPUs (AMD EPYC, Intel Xeon).", "levels of the glass in the DFT code, once with HSE06 and twice with dielectric-dependent PBE0, 6 runs (111 atoms): 306 to 1,129 s each on 16 vCPUs (AMD EPYC, Intel Xeon).", "melt and quench of the insulator on the channel with PET-MAD, 10 runs (284 atoms): 829 to 1,702 s each on 16 vCPUs (AMD EPYC, Intel Xeon).", "r²SCAN relaxation of the stack in the DFT code, 10 runs (380 atoms): 217 to 517 s each on 16 vCPUs (Intel Xeon)."]}